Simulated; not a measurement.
{"formula": "Ba3Bi2TeO9", "space_group": "P-3c1", "property": "an insulator's gap by self-consistent GW, with excitons in the screening", "method": {"name": "QSGW with the vertex, starting from the crystal as relaxed in r²SCAN", "program": "VASP 6.6.1; our DFT code", "as_run": ["QSGW with the vertex, by VASP on top of our DFT code's G₀W₀, on the structure that r²SCAN relaxed in our DFT code, without spin–orbit coupling or phonons. Starting from HSE06, the levels and orbitals are iterated in both G and the screening, first plainly and then with the attraction between electrons and holes in the screening."], "by_quantity": ["band gap, least direct gap: QSGW with the vertex"], "in_general": "Quasiparticle self-consistent GW, with a vertex that adds the attraction between electrons and holes to its screening, and so removes most of plain QSGW's excess. A like method missed measured gaps by 0.3 eV on average over 101 crystals (Großmann and colleagues, 2025). Spin–orbit coupling and phonons, which both narrow gaps, are left out. Our DFT code calculates the first step and VASP the further cycles. Our own scripts extrapolate the first step in plane waves and k-points, add the cycles' change, corrected for their coarse mesh, and interpolate onto denser bands.", "caveats": ["The vertex's step is from 4 k-points, with 100 filled bands and 25 empty ones. The numerical error is about ±0.31 eV, its largest part from the vertex's bands and cycles."]}, "notes": ["QSGW with the vertex, by VASP on top of our DFT code's G₀W₀, on the structure that r²SCAN relaxed in our DFT code, without spin–orbit coupling or phonons. Starting from HSE06, the levels and orbitals are iterated in both G and the screening, first plainly and then with the attraction between electrons and holes in the screening.", "The attraction between electrons and holes makes the electrons screen more strongly, and that is what narrows the gap."], "structure": {"cell": {"a": 6.212, "c": 14.819}, "sites": [["Ba", "2a", 0, 0, 0.25], ["Ba", "4d", "1/3", "2/3", 0.081], ["Bi", "4d", "1/3", "2/3", 0.3324], ["Te", "2b", 0, 0, 0], ["O", "6f", 0.4459, 0, 0.25], ["O", "12g", 0.0759, 0.2857, 0.9248]], "relaxed_in": "r²SCAN", "starting_structure": "a measured one from the Crystallography Open Database"}, "values": {"band_gap_by_QSGW_with_the_vertex_in_eV": 4.34, "least_direct_gap_by_QSGW_with_the_vertex_in_eV": 4.48}, "notes_on_the_results": {"notes": ["Band gap by QSGW with the vertex: 4.34 eV, indirect, from a point near k = (0.01, 0.25, 0.11) to Γ. At their nearest, the two edges' k-points lie 0.30 Å⁻¹ apart. The least direct gap is 4.48 eV, at Γ. Here k is in the reciprocal axes of the conventional cell.", "Between the two edge states HSE06 gives a gap of 3.14 eV, one step of GW from it gives 3.86, QSGW gives 4.51 and QSGW with the vertex gives 4.34.", "Spin–orbit coupling narrows r²SCAN's gap by 0.84 eV, which isn't included."], "on_the_method": {"uncertainty_of_the_calculation": {"band gap": "0.31 eV"}}}, "run_times": {"this_calculation": ["Our DFT code, G₀W₀@HSE06 quasiparticle energies with their ground state (30 atoms, 4 k-points, 1,255 bands, 100 eV screening cutoff): 71 s on 4 vCPUs (Intel Xeon).", "Our DFT code, G₀W₀@HSE06 quasiparticle energies with their ground state (30 atoms, 9 k-points, 1,255 bands, 100 eV screening cutoff): 38 s on 16 vCPUs (AMD EPYC).", "Our DFT code, G₀W₀@r²SCAN quasiparticle energies with their ground state, 2 runs (30 atoms, 1 k-point): 15 s (1,255 bands, 100 eV screening cutoff) and 41 s (1,356 bands, 105 eV screening cutoff) on 4 vCPUs (Intel Xeon).", "Our DFT code, G₀W₀@r²SCAN quasiparticle energies with their ground state (30 atoms, 1 k-point, 2,529 bands, 165 eV screening cutoff): 37 s on 16 vCPUs (Intel Xeon).", "Our DFT code, G₀W₀@r²SCAN quasiparticle energies with their ground state (30 atoms, 1 k-point, 4,860 bands, 260 eV screening cutoff): 71 s on 60 vCPUs (AMD EPYC).", "Our DFT code, r²SCAN single point with band energies, 2 runs (30 atoms, 36 k-points, bands at 2 k-points): 11 to 15 s each on 4 vCPUs (Intel Xeon).", "Our DFT code, r²SCAN+SOC single point with band energies (30 atoms, 36 k-points, with a search for the band edges over many further k-points): 32 s on 16 vCPUs (AMD EPYC)."]}}